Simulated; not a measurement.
{"formula": "Nb3Co8Al", "space_group": "P3m1", "property": "plasma frequency and Fermi velocity", "method": {"name": "r²SCAN", "program": "The DFT code and BoltzTraP2 26.3.1", "known_error": "In our tests on 28 metals, its plasma frequencies missed the measured ones by 13% in the median and were mostly too high, most of all in the magnets Fe and FeSn, at 1.7 and 2.6 times the measured."}, "notes": ["BoltzTraP2 interpolated the bands from 173 irreducible k-points. The sums over the Fermi surface are at 300 K, without spin–orbit coupling. The plasma frequency is Drude's, unscreened. All electrons are taken to have one mean free path λ, which isn't calculated. Correlations that make electrons heavier are left out.", "These are the figures of the magnetic order that is given, and can change much with that order.", "The remaining notes are on the crystal's structure and ground state.", "r²SCAN puts the magnetic metals Cr, Fe and Co too low in energy beside many of their compounds, so one that has been made can seem unstable, most of all where that element is among its competing phases.", "r²SCAN can give a metal moments that are too large, or that the real one lacks, and can choose the wrong order."], "structure": {"cell": {"a": 4.763, "c": 7.803}, "sites": [["Nb", "1a", 0, 0, 0], ["Nb", "1a", 0, 0, 0.3756], ["Nb", "1b", "1/3", "2/3", 0.5012], ["Co", "1c", "2/3", "1/3", 0.4352], ["Co", "1c", "2/3", "1/3", 0.9352], ["Co", "3d", 0.4963, 0.5037, 0.184], ["Co", "3d", 0.8363, 0.1637, 0.6891], ["Al", "1b", "1/3", "2/3", 0.878]], "relaxed_in": "r²SCAN", "starting_structure": "a guess, made by putting other elements into another crystal's structure, and relaxing or resizing it with learned potentials"}, "values": {"plasma_frequency_eV": 2.36, "rms_fermi_velocity_1e5_m_per_s": 1.57, "resistivity_times_mean_free_path_1e-16_ohm_m2": 15.0, "lowest_plasma_frequency_eV": 2.13, "highest_plasma_frequency_eV": 2.47, "resistivity_times_mean_free_path_along_best_axis_1e-16_ohm_m2": 14.1, "resistivity_times_mean_free_path_along_worst_axis_1e-16_ohm_m2": 17.1, "spin_polarisation_of_current_percent": -4}, "ground_state": {"method": "r²SCAN", "program": "dft", "energy_above_hull_meV_per_atom": 81, "magnetic_order": "ferromagnetic"}, "notes_on_the_results": {"notes": ["The plasma frequency is 2.47 eV in the ab plane and 2.13 along c, with a root mean square of 2.36.", "The resistivity times λ is 14.1 × 10⁻¹⁶ Ω m² in the ab plane and 17.1 along c, with a harmonic mean of 15.0.", "The mean plasma frequency is 1.64 eV for the majority spin and 1.70 eV for the minority spin, which add in squares. In these sums the two spins have 0.35 and 0.77 states per eV and atom, with root-mean-square velocities of 1.95 and 1.36 × 10⁵ m/s. With one relaxation time, the current's spin polarisation is 4%, in favour of the minority spin."]}, "run_times": {"this_property": ["r²SCAN single point with band energies, 3 runs (12 atoms, 864 k-points, spin-polarised): from 28 s (bands at 69 k-points) to 86 s (bands at 320 k-points) on 16 vCPUs, summing to 2.6 min.", "BoltzTraP2, band interpolation and Boltzmann transport, 2 runs (12 atoms): 7 s (21 bands, 69 irreducible k-points) and 9 s (20 bands, 173 irreducible k-points) on 4 vCPUs (AMD EPYC).", "Together these used 43 vCPU-minutes."]}}